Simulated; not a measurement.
{"formula": "ZnZrNb2O8", "space_group": "P2", "property": "phonon spectrum", "method": {"name": "harmonic phonons by finite displacements in r²SCAN", "program": "The DFT code for the forces and phonopy 4.13 for the dynamical matrices, with our own scripts for the force constants, their interpolation and the sums", "known_error": "In our tests of r²SCAN on insulators without moments, the highest optical frequency at Γ, without any longitudinal shift, was typically 1.3% from the measured one (91 crystals) and the entropy at 298 K 1.2% (62), with nine in ten within about 6 and 4%, but one soft polar mode was 30% too low. Those tests had phonopy's usual interpolation, and not this one, which hasn't been tested against measurement. It's least sure for the softest sound waves, which it can make too stiff or too soft, and so for the displacements, above all in layers, chains or molecules."}, "notes": ["The force constants are from frozen waves at 8 distinct wavevectors, on a superlattice that is at least 9 Å across.", "The LO–TO splitting is from Born charges and ε∞ found by perturbation theory with r²SCAN.", "The optical frequencies at Γ are without the shift of the longitudinal modes.", "On a superlattice under 10 Å across the displacements may be off by 5% or more, since it has few of the long waves on which they rest.", "The sums over the modes are given whether or not the crystal survives to each temperature, and leave out anharmonicity and thermal expansion.", "An instability between the calculated wavevectors could be missed, as could a weak one to a uniform strain.", "The Debye temperature is that of a Debye spectrum with the same mean frequency, and can lie far from the usual one, which rests on the sound waves.", "Wavevectors q are in the reciprocal axes of the conventional cell.", "The remaining notes are on the crystal's structure and ground state.", "In a wide-gap oxide of Ti, V, Nb, Ta, Mo or W, the gap in r²SCAN is typically 0 to 15% below the measured edge of absorption, by our tests."], "values": {"has_imaginary_modes": false, "highest_frequency_cm-1": 851, "optical_frequencies_at_gamma_cm-1": [107, 112, 124, 156, 158, 173, 179, 198, 218, 238, 254, 273, 291, 298, 316, 330, 341, 359, 386, 393, 430, 462, 464, 482, 484, 545, 566, 579, 619, 625, 654, 761, 832], "highest_longitudinal_frequency_at_gamma_cm-1": 840, "frequencies_at_zone_boundary_cm-1": {"q = (0, 1/2, 0)": [47, 68, 104, 121, 122, 149, 160, 164, 177, 199, 212, 223, 238, 255, 260, 293, 303, 315, 346, 368, 377, 387, 401, 435, 449, 479, 484, 512, 542, 582, 614, 642, 650, 691, 810, 833], "q = (1/2, 0, 1/2)": [56, 94, 101, 104, 127, 144, 157, 184, 187, 220, 230, 235, 237, 253, 267, 288, 290, 316, 326, 336, 373, 381, 404, 407, 442, 474, 500, 512, 534, 550, 583, 607, 687, 770, 788, 813], "q = (1/2, 1/2, 0)": [60, 93, 120, 127, 136, 150, 170, 185, 200, 203, 208, 215, 235, 237, 270, 282, 284, 303, 337, 371, 380, 397, 411, 422, 435, 459, 484, 502, 559, 572, 605, 606, 653, 749, 816, 817], "q = (1/2, 0, 0)": [77, 90, 92, 123, 144, 157, 174, 188, 192, 195, 206, 225, 235, 244, 260, 274, 303, 309, 317, 341, 353, 408, 426, 431, 455, 459, 477, 505, 540, 567, 599, 606, 657, 776, 802, 851], "q = (0, 1/2, 1/2)": [83, 87, 108, 136, 152, 155, 174, 178, 201, 210, 220, 226, 232, 254, 269, 276, 297, 323, 338, 352, 364, 400, 422, 427, 449, 479, 487, 490, 541, 545, 596, 604, 707, 743, 795, 825], "q = (1/2, 1/2, 1/2)": [86, 102, 110, 113, 127, 127, 135, 152, 215, 216, 223, 244, 249, 266, 273, 276, 300, 310, 339, 357, 380, 392, 400, 420, 454, 462, 477, 486, 545, 556, 597, 618, 665, 766, 783, 803], "q = (0, 0, 1/2)": [90, 90, 96, 111, 135, 147, 155, 161, 196, 199, 214, 223, 248, 255, 266, 291, 301, 311, 336, 351, 355, 380, 409, 422, 457, 461, 496, 508, 537, 573, 603, 625, 702, 759, 805, 807]}, "dispersion_cm-1": {"(ζ, 0, 0)": {"ζ = 0": [0, 0, 0, 108, 112, 132, 158, 160, 173, 195, 217, 237, 238, 266, 273, 291, 301, 319, 329, 358, 359, 386, 412, 430, 464, 468, 482, 506, 545, 579, 619, 622, 651, 761, 830, 832], "ζ = 1/4*": [44, 63, 107, 109, 122, 142, 158, 173, 179, 195, 209, 231, 239, 264, 278, 281, 288, 309, 329, 348, 362, 397, 416, 432, 454, 472, 485, 514, 525, 568, 608, 625, 648, 770, 810, 847], "ζ = 1/2": [77, 90, 92, 123, 144, 157, 174, 188, 192, 195, 206, 225, 235, 244, 260, 274, 303, 309, 317, 341, 353, 408, 426, 431, 455, 459, 477, 505, 540, 567, 599, 606, 657, 776, 802, 851]}, "(0, ζ, 0)": {"ζ = 0": [0, 0, 0, 107, 113, 124, 156, 173, 177, 179, 198, 218, 239, 254, 275, 298, 316, 318, 341, 342, 369, 393, 393, 462, 464, 468, 484, 526, 566, 566, 615, 625, 654, 694, 812, 832], "ζ = 1/4*": [32, 46, 84, 105, 128, 129, 157, 166, 175, 191, 204, 232, 236, 256, 265, 295, 311, 318, 342, 346, 380, 392, 396, 446, 458, 473, 486, 522, 549, 573, 620, 630, 652, 693, 811, 833], "ζ = 1/2": [47, 68, 104, 121, 122, 149, 160, 164, 177, 199, 212, 223, 238, 255, 260, 293, 303, 315, 346, 368, 377, 387, 401, 435, 449, 479, 484, 512, 542, 582, 614, 642, 650, 691, 810, 833]}, "(0, 0, ζ)": {"ζ = 0": [0, 0, 0, 112, 116, 126, 156, 158, 179, 189, 205, 226, 238, 273, 289, 291, 301, 329, 330, 359, 385, 386, 397, 430, 463, 466, 482, 545, 554, 579, 614, 619, 651, 761, 791, 832], "ζ = 1/4*": [54, 64, 99, 110, 126, 139, 147, 158, 176, 198, 207, 228, 242, 270, 276, 292, 304, 316, 331, 355, 368, 385, 406, 426, 460, 470, 487, 519, 546, 571, 610, 622, 679, 761, 794, 824], "ζ = 1/2": [90, 90, 96, 111, 135, 147, 155, 161, 196, 199, 214, 223, 248, 255, 266, 291, 301, 311, 336, 351, 355, 380, 409, 422, 457, 461, 496, 508, 537, 573, 603, 625, 702, 759, 805, 807]}}, "density_of_states": {"bin_width_cm-1": 50, "percent_of_modes": [0, 5, 10, 10, 11, 9, 8, 7, 7, 8, 4, 5, 4, 2, 1, 3, 4, 0]}, "mean_frequency_cm-1": 362, "mean_frequency_by_element_cm-1": {"Zn": 152, "Zr": 206, "Nb": 250, "O": 436}, "debye_temperature_of_the_mean_frequency_K": 695, "widest_gap_cm-1": 0, "zero_point_energy_meV_per_atom": 67.4, "vibrational_free_energy_meV_per_atom": {"50 K": 67, "100 K": 66, "200 K": 57, "298 K": 41, "600 K": -44, "1000 K": -213}, "vibrational_entropy_J_per_K_mol_atoms": {"50 K": 1.1, "100 K": 4.5, "200 K": 12.3, "298 K": 19.2, "600 K": 34.1, "1000 K": 46.2}, "isochoric_heat_capacity_J_per_K_mol_atoms": {"50 K": 2.7, "100 K": 7.7, "200 K": 15.1, "298 K": 19.0, "600 K": 23.1, "1000 K": 24.2}, "isochoric_specific_heat_at_298_K_J_per_g_K": 0.484, "mean_on_site_force_constant_N_per_m": {"Zn": 109, "Zr": 314, "Nb": 496, "O": 214}, "rms_displacement_along_one_axis_at_298_K_Å": {"Zn": 0.089, "Zr": 0.072, "Nb": 0.065, "O": 0.081}, "rms_displacement_along_one_axis_at_0_K_Å": {"Zn": 0.045, "Zr": 0.035, "Nb": 0.033, "O": 0.056}, "rms_displacement_by_axis_at_298_K_Å": {"Zn": {"a": 0.084, "b": 0.103, "c": 0.078}, "Zr": {"a": 0.065, "b": 0.076, "c": 0.074}, "Nb": {"a": 0.069, "b": 0.066, "c": 0.061}, "O": {"a": 0.081, "b": 0.082, "c": 0.08}}}, "structure": {"cell": {"a": 4.822, "b": 5.733, "c": 5.06, "beta": 91.12}, "sites": [["Zn", "1a", 0, 0, 0], ["Zr", "1b", 0, 0.3766, 0.5], ["Nb", "1c", 0.5, 0.5244, 0], ["Nb", "1d", 0.5, 0.8899, 0.5], ["O", "2e", 0.233, 0.0843, 0.3406], ["O", "2e", 0.2424, 0.3191, 0.838], ["O", "2e", 0.2771, 0.5901, 0.3168], ["O", "2e", 0.285, 0.8039, 0.8114]], "relaxed_in": "r²SCAN", "starting_structure": "a calculated one from the Materials Project"}, "ground_state": {"method": "r²SCAN", "program": "dft", "energy_above_hull_meV_per_atom": 17, "magnetic_order": "none"}, "notes_on_the_results": {"notes": ["For the interpolation, each force constant, apart from the dipoles' part, which is summed by Ewald's method, is shared among its pair's periodic images, with weights that fall as the seventh power of their distance, and the shares are then adjusted to meet Born and Huang's conditions of rotational invariance and zero stress. That leaves the modes at the superlattice's own wavevectors as they were calculated.", "The zone's boundary is listed only where a wave doubles the cell. The softest mode there has 46% of its kinetic energy on Nb, 32% on Zr, 11% on O and 10% on Zn.", "The spectrum has no gap wider than 6 cm⁻¹.", "The dispersion's lines are in the reciprocal axes of the conventional cell, and run from Γ up to the wave that doubles the primitive cell. A point with * is interpolated, which is least sure for the lowest branches, and can make a real mode imaginary, or an imaginary one real. At ζ = 0 the longitudinal modes have their shift for that direction. On a superlattice under 10 Å across, a low mode with * can be off by half or more, as one was in our test of HfVGe."]}, "run_times": {"this_property": ["r²SCAN single point, 169 runs: from 6 s (12 atoms, 64 k-points) to 31 s (24 atoms, 32 k-points) on 4 vCPUs (AMD EPYC), summing to 57 min.", "r²SCAN DFPT permittivity and Born charges with their ground state (12 atoms, 72 k-points, further k-points of its own for the field's response): 11 s on 16 vCPUs (AMD EPYC).", "phonopy, phonon spectrum and thermal properties from given force constants (12 atoms): 12 s on 4 vCPUs (Intel Xeon).", "phonopy, phonon spectrum and thermal properties from given force constants (12 atoms): 17 s on 1 vCPU (Intel Xeon).", "phonopy, phonon density of states from given force constants (12 atoms): 6 s on 1 vCPU (Intel Xeon).", "phonopy, phonon dispersion from given force constants (12 atoms): 1 s on 1 vCPU (Intel Xeon).", "Together these used 3.8 vCPU-hours."]}}